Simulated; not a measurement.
{"formula": "SbS2", "space_group": "C2/m", "property": "spin–orbit splittings at the band edges", "method": {"name": "r²SCAN with spin–orbit coupling", "program": "dft", "known_error": "In our tests on 11 semiconductors with no atom heavier than tellurium, r²SCAN's split-off energies were typically 5% under the measured ones (in Carrier and Wei, arXiv:cond-mat/0403409), while its gaps are usually too narrow, and its spin splittings have had only one test against measurement (Sakano et al., arXiv:1205.3005)."}, "notes": ["The bands, and so the gap, were made self-consistent with spin–orbit coupling, with no atom moved.", "The crystal has an inversion, which with time reversal keeps every level twofold, so no band's spins are split.", "Coordinates of k are in the reciprocal axes of the conventional cell.", "The remaining notes are on the crystal's structure and ground state.", "Without spin–orbit coupling, a narrow gap in r²SCAN+rVV10 of a compound of Sb, Te, Hg or Tl can be too wide as well as too narrow."], "structure": {"cell": {"a": 13.69, "b": 3.927, "c": 5.506, "beta": 109.31}, "sites": [["Sb", "4i", 0.1412, 0, 0.2554], ["S", "4i", 0.2185, 0, 0.7259], ["S", "4i", 0.4944, 0, 0.6824]], "relaxed_in": "r²SCAN+rVV10", "starting_structure": "a calculated one from the Alexandria database"}, "values": {"r²SCAN_gap_without_the_coupling_eV": 0.94, "r²SCAN_gap_with_the_coupling_eV": 0.93, "valence_top_at": "near k = (0, 0.49, 0.5)", "conduction_bottom_at": "near k = (0, 0.47, 0.5)", "valence_spin_splitting_meV": 0, "valence_spin_splitting_coefficient_α_eV_Å": 0, "conduction_spin_splitting_meV": 0, "conduction_spin_splitting_coefficient_α_eV_Å": 0}, "ground_state": {"method": "r²SCAN+rVV10", "program": "dft", "energy_above_hull_meV_per_atom": 27, "magnetic_order": "none"}, "notes_on_the_results": {"notes": ["Without the coupling, neither edge is a threefold level that lies clear of the other bands, so no split-off energy is given.", "The remaining notes are on the crystal's structure and ground state.", "Another structure of this formula, one built by analogy with a form of BiS₂, in space group C2/m too but with its atoms arranged differently, lies 20 meV per atom below the crystal."]}, "run_times": {"this_property": ["r²SCAN single point, 2 runs (6 atoms): 2 s (64 k-points) and 5 s (315 k-points) on 4 vCPUs (AMD EPYC).", "r²SCAN single point with band energies, 3 runs (6 atoms, 64 k-points): from 2 s (bands at 10 k-points) to 5 s (bands at 113 k-points) on 4 vCPUs (AMD EPYC), summing to 10 s.", "r²SCAN+SOC single point with band energies (6 atoms, 64 k-points, with a search for the band edges): 89 s on 16 vCPUs (AMD EPYC).", "Together these used 25 vCPU-minutes."]}}